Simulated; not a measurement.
{"formula": "Al2BiSb", "space_group": "I-42d", "property": "a calculation that gave no result", "of": {"calculation": "a search for hops corrected by DFT", "settings": {"ion": "Sb", "by": "interstitial", "directions": 1}}, "method": {"name": "a search for hops corrected by DFT, for the crystal as relaxed in r²SCAN+rVV10", "program": "UPET 0.3.1, and the DFT code"}, "notes": ["The remaining notes are on the crystal's structure and ground state.", "The ground state's two gaps alone don't show whether spin–orbit coupling has inverted the bands.", "Without spin–orbit coupling, the gap in r²SCAN+rVV10 of a compound of Pb, Bi or Po can be far wider than the real one, as it is in PbTe and Bi₂Te₃.", "With spin–orbit coupling a gap in r²SCAN+rVV10 is usually too narrow, unless the bands are inverted, so it needn't be nearer the real one than the gap without."], "structure": {"cell": {"a": 6.247, "c": 12.489}, "sites": [["Al", "8d", 0.2591, 0.25, 0.125], ["Bi", "4a", 0, 0, 0], ["Sb", "4b", 0, 0, 0.5]], "relaxed_in": "r²SCAN+rVV10", "starting_structure": "a calculated one from the Alexandria database"}, "ground_state": {"method": "r²SCAN+rVV10", "program": "dft", "energy_above_hull_meV_per_atom": 14, "magnetic_order": "none"}, "notes_on_the_results": {"notes": ["No barrier is given for interstitial Sb, since DFT didn't settle the saddle in 10 steps from the learned potential's structure. The search ran in the learned potential PET-MAD, in a supercell of 64 atoms that repeats every 12.5 Å, with the crystal's lattice held. The interstitial is made by adding Sb³⁻, against a uniform background charge. A real interstitial may take a lower charge than that. As the potential relaxes it in this supercell, without DFT, the interstitial can rest in several forms. Form A is at (0.15, 0.60, 0.17), with 3 Al at 2.60 to 2.81 Å and 1 Bi at 2.84 Å (1 atom of Bi has moved 1.6 Å). Form B, which is 0.09 eV higher, is at (0.00, 0.00, 0.76), with 4 Al at 2.84 Å, 3 Bi at 3.16 to 3.22 Å and 3 Sb at 3.23 to 3.28 Å. Form C, which is 0.19 eV higher, is a pair of Sb atoms 2.77 Å apart that share one Sb site. Form D, which is 0.26 eV higher, is a pair of Sb atoms 2.78 Å apart that share one Sb site. In r²SCAN+rVV10, form A is the lowest, and form B is 0.09 eV higher. Energies are counted from the interstitial's lowest form, and the potential's values, in the same supercell, are in brackets. Those values, all of the potential's other figures below and the lengths of the hops come from structures that the potential relaxed and DFT didn't. The interstitial's hops calculated in r²SCAN+rVV10 are one from form A to form B, of 2.38 Å, with its saddle at −0.04 eV (0.50); one from form A to form B, of 2.51 Å, at 0.25 eV (0.54). DFT's steps broke off before they had settled the saddle at −0.04 eV and the saddle at 0.25 eV, so each of those energies is only the last step's, and is no result. The potential's own energies, on structures that it relaxed and DFT didn't, give 0.54 eV in this supercell. DFT has no energy for the saddle that limits the path, so none of its figures counts as a value. In the supercell the potential has 0.54 eV for the saddle that limits its own easiest path, and on the same structures, with no atom moved, a second potential, PET-OMat, has 0.27 eV."]}, "run_times": {"this_calculation": ["The learned potential PET-MAD, relaxations and nudged elastic bands for an interstitial's hops, then single points of the smaller cell in PET-OMat (65 atoms, at least 19 paths, minima and saddles relaxed again with 321 atoms): 69 min on 16 vCPUs (AMD EPYC).", "The learned potential PET-MAD, finite-difference Hessian to precondition DFT's steps, 4 runs (65 atoms): 35 to 40 s each on 4 vCPUs (Intel Xeon), summing to 2.5 min.", "r²SCAN+rVV10 single point, 34 runs (65 atoms, 1 k-point, charged cell): 8 to 18 s each on 16 vCPUs, summing to 6.8 min.", "Together these used 20 vCPU-hours."]}}